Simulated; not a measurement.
{"formula": "SrZnAsF", "space_group": "P4/nmm", "property": "point defect", "of": {"defect": "interstitial H"}, "method": {"name": "r²SCAN supercell at one k-point, searched from several starting structures in PBEsol, relaxed in VASP, given its energies by single points in our DFT code, corrected for its size, and set against HSE06's band edges", "program": "VASP 6.6.1 for the supercells' structures, with our DFT code for their energies, our DFT code for the band edges and the permittivity, and pydefect 0.10.1 for the correction", "known_error": "Hydrogen's levels were 0.07 eV from measured ones on average in eight semiconductors; formation energies were 0.5 eV off for Schottky and Frenkel pairs, nearly all in halides, and a like calculation of neutral oxygen vacancies was 0.8 eV off. All those tests but the oxygen vacancies' had VASP's energies for the supercells, and not our DFT code's. The cells weren't relaxed again in our DFT code, which would usually change the energies only slightly."}, "notes": ["Charges from +1 to −1 were calculated, in a supercell of 64 atoms whose images lie 11.6 Å apart. There, at one mean-value k-point, away from Γ, VASP relaxed eleven defect structures with PBEsol, and then, with r²SCAN, the best at each charge that the defect held. A relaxation stops, often at its first step in the second functional, once it is predicted to gain under 4 meV more in the first or 8 meV in the second, and that gain is counted. One that runs out of steps may have up to 50 meV left. The size correction (after Kumagai and Oba) uses a static permittivity of 13.1 to 17.0 by axis.", "H₂ is taken as no richer than at 1000 K and 1 bar, and all else is at 0 K. Steam and hydrogen's other gaseous compounds are counted only as solids at 0 K, so in a crystal that hydrogen reduces easily the true formation energy is higher.", "Only its likeliest places were calculated, so a lower one may have been missed. Only the nearest neighbours are listed, so longer bonds may be left out."], "structure": {"origin_choice": 2, "cell": {"a": 4.099, "c": 9.124}, "sites": [["Sr", "2c", 0.25, 0.25, 0.3468], ["Zn", "2a", 0.75, 0.25, 0], ["As", "2c", 0.25, 0.25, 0.8318], ["F", "2b", 0.75, 0.25, 0.5]], "relaxed_in": "r²SCAN", "starting_structure": "a calculated one from the Materials Project"}, "values": {"host_band_gap_eV": 1.5, "stable_charges": [1, -1], "transition_levels": [{"charges": "+1/-1", "above_valence_band_eV": 1.03, "below_conduction_band_eV": 0.47}], "formation_energy_with_fermi_level_at_valence_band_top_eV": {"+1": 1.18, "-1": 3.24}, "formation_energy_with_fermi_level_in_mid_gap_eV": 1.93, "growth_for_these_energies": {"favours_the_defect": "most", "chemical_potentials_from_elements_at_0_K_eV": {"H": -0.71}, "in_equilibrium_with": ["H₂ gas at 1000 K and 1 bar"]}}, "ground_state": {"method": "r²SCAN", "program": "our DFT code", "energy_above_hull_meV_per_atom": 0, "magnetic_order": "none"}, "notes_on_the_results": {"notes": ["Aligned by the mean electrostatic potential, HSE06's valence-band top lies 0.22 eV below r²SCAN's, and its conduction-band bottom 0.21 eV above r²SCAN's, whose gap is 1.07 eV with the supercell's settings. Unless it is said below, a deep level stays put while those edges move, so its depth changes by that edge's shift.", "The formation energies and levels are from single points in our DFT code with r²SCAN, at the same k-point, on the structures that VASP relaxed: the perfect cell's and the defect's at charges of +1 and −1. The elements' energies are our DFT code's too, as the chemical potentials are. The structures, the spins and the orbitals that decide which states count are VASP's. So are r²SCAN's own gap and band edges above.", "The level (+1/−1) takes more than one electron at once (negative U), and there the charge 0 lies 0.46 eV higher by a hydrogen-like estimate.", "At a charge of +1, it has 1 As at 1.55 Å. At a charge of −1, it has 4 Zn at 2.06 to 2.19 Å and 1 Sr at 2.21 Å.", "The remaining notes are on the crystal's structure and ground state.", "At its size, the gap in r²SCAN is typically 20 to 40% too narrow, by our tests, and can be under half the real one."]}, "run_times": {"this_property": ["Our DFT code, r²SCAN single point, 4 runs: from 6 s (8 atoms, 64 k-points) to 38 s (64 atoms, 1 k-point) on 4 vCPUs, summing to 1.9 min.", "Our DFT code, HSE06 single point (8 atoms, 147 k-points): 24 s on 16 vCPUs (AMD EPYC).", "Our DFT code, r²SCAN single point with band energies (8 atoms, 128 k-points, bands at 4 k-points): 12 s on 4 vCPUs (Intel Xeon).", "Our DFT code, r²SCAN DFPT Γ-point phonons, permittivity and Born charges with their ground state (8 atoms, 144 k-points, 1,152-point k-mesh for the density and further k-points of its own for the field's response): 74 s on 16 vCPUs (AMD EPYC).", "pydefect, finite-size charge corrections, 11 runs: 2 s each on 4 vCPUs (Intel Xeon), summing to 22 s.", "Its runs, timed or not, include those on the perfect crystal, and any on an element, but not those behind its hull of competing phases."]}}